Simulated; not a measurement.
{"formula": "Ba3Pd4In7", "space_group": "C2/m", "property": "plasma frequency and Fermi velocity", "method": {"name": "r²SCAN", "program": "The DFT code and BoltzTraP2 26.3.1", "known_error": "In our tests on 28 metals, its plasma frequencies missed the measured ones by 13% in the median and were mostly too high, most of all in the magnets Fe and FeSn, at 1.7 and 2.6 times the measured."}, "notes": ["BoltzTraP2 interpolated the bands from 3554 irreducible k-points. The sums over the Fermi surface are at 300 K, without spin–orbit coupling. The plasma frequency is Drude's, unscreened. All electrons are taken to have one mean free path λ, which isn't calculated. Correlations that make electrons heavier are left out."], "values": {"plasma_frequency_eV": 3.14, "rms_fermi_velocity_1e5_m_per_s": 4.67, "resistivity_times_mean_free_path_1e-16_ohm_m2": 25.5, "lowest_plasma_frequency_eV": 2.34, "highest_plasma_frequency_eV": 4.08, "resistivity_times_mean_free_path_along_best_axis_1e-16_ohm_m2": 15.5, "resistivity_times_mean_free_path_along_worst_axis_1e-16_ohm_m2": 43.5}, "structure": {"cell": {"a": 17.314, "b": 4.698, "c": 10.383, "beta": 122.83}, "sites": [["Ba", "2a", 0, 0, 0], ["Ba", "4i", 0.3068, 0, 0.2996], ["Pd", "4i", 0.1187, 0, 0.8422], ["Pd", "4i", 0.3386, 0, 0.7128], ["In", "2c", 0, 0, 0.5], ["In", "4i", 0.1573, 0, 0.4267], ["In", "4i", 0.3198, 0, 0.9742], ["In", "4i", 0.4963, 0, 0.7108]], "relaxed_in": "r²SCAN", "starting_structure": "a calculated one from the Alexandria database"}, "ground_state": {"method": "r²SCAN", "program": "dft", "energy_above_hull_meV_per_atom": 54, "magnetic_order": "none"}, "notes_on_the_results": {"notes": ["The plasma frequency is 4.08 eV along b, 2.72 at 5° from the normal to the bc plane and 2.34 at 5° from c, with a root mean square of 3.14. On their own k-mesh, these sums have 0.44 states per eV and atom at the Fermi level.", "The resistivity times λ is 15.5 × 10⁻¹⁶ Ω m² along b, 33.2 at 5° from the normal to the bc plane and 43.5 at 5° from c, with a harmonic mean of 25.5."]}, "run_times": {"this_property": ["r²SCAN single point with band energies, 12 runs (14 atoms, 135 k-points): from 19 s (bands at 69 k-points) to 3.0 min (bands at 1,185 k-points) on 16 vCPUs, summing to 11 min.", "BoltzTraP2, band interpolation and Boltzmann transport, 4 runs (14 atoms): from 3 s (8 bands, 69 irreducible k-points) to 8 s (9 bands, 1,226 irreducible k-points) on 4 vCPUs (AMD EPYC), summing to 20 s.", "BoltzTraP2, band interpolation and Boltzmann transport (14 atoms, 9 bands, 3,554 irreducible k-points): 31 s on 32 vCPUs (AMD EPYC).", "Together these used 3.2 vCPU-hours."]}}